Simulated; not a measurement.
{"material": "amorphous Mg₀.₆Ca₀.₄O₁ on 4H-SiC", "family": "amorphous insulators on GaN and silicon carbide", "design": {"channel": "4H-SiC", "host": "Mg", "guest": "Ca", "share": 0.4, "nitrogen": 0}, "what": "one periodic stack of amorphous Mg₀.₆Ca₀.₄O₁ and 4H-SiC(0001), with two interfaces", "formula": "Ca23Mg34C120H24O69Si120", "method": "Quenched from the melt with the learned potential PET-MAD, and partly relaxed in r²SCAN with the channel's inner planes held. The barriers use this stack's line-up, HSE06 edges for the channel, and dielectric-dependent PBE0 edges for the vibrating glass. The channel is two mirrored halves, whose backs are capped with hydrogen and face each other across a gap.", "check_against_measurements": {"summary": "Barriers for holes were compared with 18 photoemission values from three groups, mostly of simple oxides on GaN. A change of insulator within one group's values was 0.63 eV off, against 1.03 eV for predicting no change, but among the metal oxides alone it was hardly better than predicting no change. Barriers for electrons failed the same check (1.6 eV off, no better than no change), and oxynitrides, the interface's own dipole and the other properties are unchecked.", "properties": {"barrier for holes": {"bar": "missed, with an error in a change of 0.63 eV, where 0.5 was allowed and predicting no change gives 1.03", "least_change_taken_as_resolved": "0.65 eV"}}, "failed": {"barrier for electrons": "an error in a change of 1.63 eV, against a bar of 0.50 and 1.60 for predicting no change"}}, "known_limit": "Against 12 measured cases on GaN and SiC, ten of this method's conduction edges were within about 0.8 eV, as often high as low. MgO's was about 3 eV too low, and that of an oxide of Al and Ti 1.5 eV too high. So a change in the barrier for electrons between insulators was no better than predicting none.", "caveats": ["By our own rule, a cell is partly crystallised if its cations' strongest Bragg peak is over half a perfect crystal's. Glassy ones have 0.15 to 0.4 of it, and some lie between.", "The hybrid's gaps of these glasses can miss those of real films by about 2 eV either way. Silica's is 9.9 eV against a measured 8.9 (Afanas'ev and Stesmans, 2000), and MgO's barriers on GaN are 2.3 eV for holes and 0.1 for electrons, against a measured 1.2 and 2.8 (Supardan and colleagues, 2019)."], "why_null": "On GaN, this method put the conduction edge about 3 eV too low for MgO, and 1.5 eV too high for an oxide of Al and Ti, so it gives no barrier for electrons for insulators like those.", "quench_ps": 13.8, "partly_crystallised": false, "strongest_bragg_peak_of_the_cations": 0.356, "barriers_ev": {"electrons": null, "holes": 2.633}, "r2scan_gap_at_one_k_point_ev": 1.211, "largest_force_left_ev_angstrom": 0.07, "structure_from_learned_potential": {"lattice_angstrom": [[9.228, 5.328, 0.0], [-9.228, 5.328, 0.0], [0.0, 0.0, 49.652]], "sites_fractional": [["Si", 0.0017, 0.5025, 0.5517], ["Si", 0.1677, 0.8348, 0.5518], ["Si", 0.0006, 0.0017, 0.5529], ["Si", 0.1684, 0.3347, 0.5528], ["Si", 0.3324, 0.6678, 0.5517], ["Si", 0.3351, 0.1682, 0.5527], ["Si", 0.5004, 0.5014, 0.5525], ["Si", 0.6671, 0.8383, 0.5514], ["Si", 0.5027, 0.006, 0.5512], ["Si", 0.6701, 0.3388, 0.551], ["Si", 0.8352, 0.6703, 0.552], ["Si", 0.8343, 0.1683, 0.5521], ["C", 0.1671, 0.6685, 0.539], ["C", 0.3338, 0.0019, 0.5394], ["C", 0.1679, 0.1676, 0.5401], ["C", 0.3341, 0.5016, 0.5396], ["C", 0.4996, 0.8362, 0.5393], ["C", 0.5005, 0.3349, 0.5394], ["C", 0.6673, 0.6692, 0.5398], ["C", 0.8355, 0.0026, 0.5392], ["C", 0.6692, 0.1705, 0.5389], ["C", 0.8361, 0.5046, 0.5389], ["C", 0.0016, 0.8361, 0.5396], ["C", 0.0016, 0.3351, 0.5397], ["Si", 0.1666, 0.6669, 0.5011], ["Si", 0.3332, 0.0004, 0.5012], ["Si", 0.1668, 0.1667, 0.5016], ["Si", 0.3333, 0.5001, 0.5014], ["Si", 0.4998, 0.8337, 0.5012], ["Si", 0.4997, 0.3334, 0.5013], ["Si", 0.6667, 0.6669, 0.5014], ["Si", 0.834, 0.0006, 0.5012], ["Si", 0.6672, 0.1672, 0.501], ["Si", 0.8339, 0.5009, 0.501], ["Si", 0.0002, 0.8339, 0.5014], ["Si", 0.0003, 0.3335, 0.5014], ["C", 0.1667, 0.5, 0.4886], ["C", 0.3333, 0.8333, 0.4886], ["C", 0.1667, 1.0, 0.4886], ["C", 0.3333, 0.3333, 0.4886], ["C", 0.5, 0.6667, 0.4886], ["C", 0.5, 0.1667, 0.4886], ["C", 0.6667, 0.5, 0.4886], ["C", 0.8333, 0.8333, 0.4886], ["C", 0.6667, 1.0, 0.4886], ["C", 0.8333, 0.3333, 0.4886], ["C", 0.0, 0.6667, 0.4886], ["C", 0.0, 0.1667, 0.4886], ["Si", 0.1667, 0.5, 0.4505], ["Si", 0.3333, 0.8333, 0.4505], ["Si", 0.1667, 1.0, 0.4505], ["Si", 0.3333, 0.3333, 0.4505], ["Si", 0.5, 0.6667, 0.4505], ["Si", 0.5, 0.1667, 0.4505], ["Si", 0.6667, 0.5, 0.4505], ["Si", 0.8333, 0.8333, 0.4505], ["Si", 0.6667, 1.0, 0.4505], ["Si", 0.8333, 0.3333, 0.4505], ["Si", 0.0, 0.6667, 0.4505], ["Si", 0.0, 0.1667, 0.4505], ["C", 0.1667, 0.6667, 0.4378], ["C", 0.3333, 0.0, 0.4378], ["C", 0.1667, 0.1667, 0.4378], ["C", 0.3333, 0.5, 0.4378], ["C", 0.5, 0.8333, 0.4378], ["C", 0.5, 0.3333, 0.4378], ["C", 0.6667, 0.6667, 0.4378], ["C", 0.8333, 0.0, 0.4378], ["C", 0.6667, 0.1667, 0.4378], ["C", 0.8333, 0.5, 0.4378], ["C", 0.0, 0.8333, 0.4378], ["C", 0.0, 0.3333, 0.4378], ["Si", 0.1667, 0.6667, 0.3998], ["Si", 0.3333, 0.0, 0.3998], ["Si", 0.1667, 0.1667, 0.3998], ["Si", 0.3333, 0.5, 0.3998], ["Si", 0.5, 0.8333, 0.3998], ["Si", 0.5, 0.3333, 0.3998], ["Si", 0.6667, 0.6667, 0.3998], ["Si", 0.8333, 0.0, 0.3998], ["Si", 0.6667, 0.1667, 0.3998], ["Si", 0.8333, 0.5, 0.3998], ["Si", 0.0, 0.8333, 0.3998], ["Si", 0.0, 0.3333, 0.3998], ["C", 1.0, 0.5, 0.3872], ["C", 0.1667, 0.8333, 0.3872], ["C", 0.0, 0.0, 0.3872], ["C", 0.1667, 0.3333, 0.3872], ["C", 0.3333, 0.6667, 0.3872], ["C", 0.3333, 0.1667, 0.3872], ["C", 0.5, 0.5, 0.3872], ["C", 0.6667, 0.8333, 0.3872], ["C", 0.5, 1.0, 0.3872], ["C", 0.6667, 0.3333, 0.3872], ["C", 0.8333, 0.6667, 0.3872], ["C", 0.8333, 0.1667, 0.3872], ["Si", 1.0, 0.5, 0.3491], ["Si", 0.1667, 0.8333, 0.3491], ["Si", 0.0, 0.0, 0.3491], ["Si", 0.1667, 0.3333, 0.3491], ["Si", 0.3333, 0.6667, 0.3491], ["Si", 0.3333, 0.1667, 0.3491], ["Si", 0.5, 0.5, 0.3491], ["Si", 0.6667, 0.8333, 0.3491], ["Si", 0.5, 1.0, 0.3491], ["Si", 0.6667, 0.3333, 0.3491], ["Si", 0.8333, 0.6667, 0.3491], ["Si", 0.8333, 0.1667, 0.3491], ["C", 0.1667, 0.6667, 0.3364], ["C", 0.3333, 0.0, 0.3364], ["C", 0.1667, 0.1667, 0.3364], ["C", 0.3333, 0.5, 0.3364], ["C", 0.5, 0.8333, 0.3364], ["C", 0.5, 0.3333, 0.3364], ["C", 0.6667, 0.6667, 0.3364], ["C", 0.8333, 0.0, 0.3364], ["C", 0.6667, 0.1667, 0.3364], ["C", 0.8333, 0.5, 0.3364], ["C", 0.0, 0.8333, 0.3364], ["C", 0.0, 0.3333, 0.3364], ["H", 0.1667, 0.6667, 0.3148], ["H", 0.3333, 0.0, 0.3148], ["H", 0.1667, 0.1667, 0.3148], ["H", 0.3333, 0.5, 0.3148], ["H", 0.5, 0.8333, 0.3148], ["H", 0.5, 0.3333, 0.3148], ["H", 0.6667, 0.6667, 0.3148], ["H", 0.8333, 0.0, 0.3148], ["H", 0.6667, 0.1667, 0.3148], ["H", 0.8333, 0.5, 0.3148], ["H", 0.0, 0.8333, 0.3148], ["H", 0.0, 0.3333, 0.3148], ["Si", 0.999, 0.5012, 0.9984], ["Si", 0.1656, 0.8347, 0.0016], ["Si", 0.9998, 0.9986, 0.0008], ["Si", 0.1666, 0.3334, 0.9981], ["Si", 0.3319, 0.6679, 0.9991], ["Si", 0.3365, 0.1682, 0.9994], ["Si", 0.4999, 0.5005, 0.9989], ["Si", 0.6647, 0.8322, 0.9995], ["Si", 0.4991, 0.9994, 0.9993], ["Si", 0.6667, 0.3317, 0.9999], ["Si", 0.8342, 0.6661, 0.9998], ["Si", 0.8325, 0.1672, 0.9994], ["C", 0.1653, 0.6658, 0.0126], ["C", 0.3346, 0.0022, 0.013], ["C", 0.1677, 0.1677, 0.0119], ["C", 0.3324, 0.4997, 0.0114], ["C", 0.4992, 0.8329, 0.0124], ["C", 0.501, 0.3349, 0.0123], ["C", 0.6661, 0.6659, 0.0121], ["C", 0.8326, 0.9999, 0.0124], ["C", 0.6661, 0.1658, 0.0125], ["C", 0.833, 0.4993, 0.0125], ["C", 0.9977, 0.8326, 0.0134], ["C", 0.0011, 0.3344, 0.0114], ["Si", 0.1663, 0.666, 0.0505], ["Si", 0.334, 0.0008, 0.0507], ["Si", 0.167, 0.1672, 0.0503], ["Si", 0.333, 0.4998, 0.0501], ["Si", 0.4998, 0.8332, 0.0504], ["Si", 0.5002, 0.3338, 0.0504], ["Si", 0.6664, 0.6663, 0.0504], ["Si", 0.8329, 1.0, 0.0505], ["Si", 0.6665, 0.1664, 0.0505], ["Si", 0.8334, 0.4999, 0.0505], ["Si", 0.9992, 0.833, 0.051], ["Si", 0.0005, 0.3338, 0.05], ["C", 0.1667, 0.5, 0.0633], ["C", 0.3333, 0.8333, 0.0633], ["C", 0.1667, 1.0, 0.0633], ["C", 0.3333, 0.3333, 0.0633], ["C", 0.5, 0.6667, 0.0633], ["C", 0.5, 0.1667, 0.0633], ["C", 0.6667, 0.5, 0.0633], ["C", 0.8333, 0.8333, 0.0633], ["C", 0.6667, 1.0, 0.0633], ["C", 0.8333, 0.3333, 0.0633], ["C", 0.0, 0.6667, 0.0633], ["C", 0.0, 0.1667, 0.0633], ["Si", 0.1667, 0.5, 0.1014], ["Si", 0.3333, 0.8333, 0.1014], ["Si", 0.1667, 1.0, 0.1014], ["Si", 0.3333, 0.3333, 0.1014], ["Si", 0.5, 0.6667, 0.1014], ["Si", 0.5, 0.1667, 0.1014], ["Si", 0.6667, 0.5, 0.1014], ["Si", 0.8333, 0.8333, 0.1014], ["Si", 0.6667, 1.0, 0.1014], ["Si", 0.8333, 0.3333, 0.1014], ["Si", 0.0, 0.6667, 0.1014], ["Si", 0.0, 0.1667, 0.1014], ["C", 0.1667, 0.6667, 0.1141], ["C", 0.3333, 0.0, 0.1141], ["C", 0.1667, 0.1667, 0.1141], ["C", 0.3333, 0.5, 0.1141], ["C", 0.5, 0.8333, 0.1141], ["C", 0.5, 0.3333, 0.1141], ["C", 0.6667, 0.6667, 0.1141], ["C", 0.8333, 0.0, 0.1141], ["C", 0.6667, 0.1667, 0.1141], ["C", 0.8333, 0.5, 0.1141], ["C", 0.0, 0.8333, 0.1141], ["C", 0.0, 0.3333, 0.1141], ["Si", 0.1667, 0.6667, 0.1521], ["Si", 0.3333, 0.0, 0.1521], ["Si", 0.1667, 0.1667, 0.1521], ["Si", 0.3333, 0.5, 0.1521], ["Si", 0.5, 0.8333, 0.1521], ["Si", 0.5, 0.3333, 0.1521], ["Si", 0.6667, 0.6667, 0.1521], ["Si", 0.8333, 0.0, 0.1521], ["Si", 0.6667, 0.1667, 0.1521], ["Si", 0.8333, 0.5, 0.1521], ["Si", 0.0, 0.8333, 0.1521], ["Si", 0.0, 0.3333, 0.1521], ["C", 1.0, 0.5, 0.1647], ["C", 0.1667, 0.8333, 0.1647], ["C", 0.0, 0.0, 0.1647], ["C", 0.1667, 0.3333, 0.1647], ["C", 0.3333, 0.6667, 0.1647], ["C", 0.3333, 0.1667, 0.1647], ["C", 0.5, 0.5, 0.1647], ["C", 0.6667, 0.8333, 0.1647], ["C", 0.5, 1.0, 0.1647], ["C", 0.6667, 0.3333, 0.1647], ["C", 0.8333, 0.6667, 0.1647], ["C", 0.8333, 0.1667, 0.1647], ["Si", 1.0, 0.5, 0.2028], ["Si", 0.1667, 0.8333, 0.2028], ["Si", 0.0, 0.0, 0.2028], ["Si", 0.1667, 0.3333, 0.2028], ["Si", 0.3333, 0.6667, 0.2028], ["Si", 0.3333, 0.1667, 0.2028], ["Si", 0.5, 0.5, 0.2028], ["Si", 0.6667, 0.8333, 0.2028], ["Si", 0.5, 1.0, 0.2028], ["Si", 0.6667, 0.3333, 0.2028], ["Si", 0.8333, 0.6667, 0.2028], ["Si", 0.8333, 0.1667, 0.2028], ["C", 0.1667, 0.6667, 0.2155], ["C", 0.3333, 0.0, 0.2155], ["C", 0.1667, 0.1667, 0.2155], ["C", 0.3333, 0.5, 0.2155], ["C", 0.5, 0.8333, 0.2155], ["C", 0.5, 0.3333, 0.2155], ["C", 0.6667, 0.6667, 0.2155], ["C", 0.8333, 0.0, 0.2155], ["C", 0.6667, 0.1667, 0.2155], ["C", 0.8333, 0.5, 0.2155], ["C", 0.0, 0.8333, 0.2155], ["C", 0.0, 0.3333, 0.2155], ["H", 0.1667, 0.6667, 0.2371], ["H", 0.3333, 0.0, 0.2371], ["H", 0.1667, 0.1667, 0.2371], ["H", 0.3333, 0.5, 0.2371], ["H", 0.5, 0.8333, 0.2371], ["H", 0.5, 0.3333, 0.2371], ["H", 0.6667, 0.6667, 0.2371], ["H", 0.8333, 0.0, 0.2371], ["H", 0.6667, 0.1667, 0.2371], ["H", 0.8333, 0.5, 0.2371], ["H", 0.0, 0.8333, 0.2371], ["H", 0.0, 0.3333, 0.2371], ["Ca", 0.8809, 0.6648, 0.6587], ["Ca", 0.9373, 0.7116, 0.7263], ["O", 0.1556, 0.1988, 0.7125], ["O", 0.5072, 0.3524, 0.6292], ["O", 0.8373, 0.6639, 0.9667], ["O", 0.4683, 0.861, 0.6316], ["O", 0.5423, 0.5138, 0.7579], ["O", 0.8495, 0.05, 0.6947], ["Mg", 0.6651, 0.3799, 0.8959], ["O", 0.7758, 0.4496, 0.7373], ["Ca", 0.9789, 0.4827, 0.8786], ["Mg", 0.3169, 0.835, 0.9507], ["O", 0.7179, 0.0581, 0.8075], ["Mg", 0.1698, 0.1563, 0.95], ["O", 0.5575, 0.9766, 0.8963], ["O", 0.8504, 0.7873, 0.6898], ["Mg", 0.39, 0.7248, 0.662], ["O", 0.3289, 0.6738, 0.9662], ["O", 0.6782, 0.3477, 0.5839], ["O", 0.831, 0.1671, 0.585], ["Mg", 0.7757, 0.8887, 0.666], ["Ca", 0.0599, 0.2409, 0.6701], ["O", 0.5747, 0.7862, 0.7708], ["O", 0.7962, 0.9186, 0.8689], ["Mg", 0.1031, 0.2877, 0.7404], ["O", 0.3413, 0.5441, 0.6435], ["O", 0.3656, 0.0743, 0.6681], ["Mg", 0.2075, 0.8802, 0.6733], ["O", 0.1623, 0.1953, 0.6328], ["O", 0.6711, 0.8302, 0.9665], ["O", 0.8468, 0.494, 0.6303], ["Ca", 0.507, 0.6792, 0.6116], ["O", 0.655, 0.1765, 0.6312], ["O", 0.7603, 0.5121, 0.8647], ["Mg", 0.4211, 0.5978, 0.7639], ["O", 0.6775, 0.5183, 0.9227], ["Mg", 0.3325, 0.3268, 0.6098], ["Ca", 0.8085, 0.2229, 0.718], ["O", 0.5192, 0.6837, 0.9076], ["O", 0.995, 0.9965, 0.5861], ["Mg", 0.8312, 0.3311, 0.6066], ["Mg", 0.9971, 0.6632, 0.606], ["O", 0.5038, 0.0156, 0.5845], ["O", 0.1652, 0.8405, 0.9694], ["O", 0.6639, 0.3275, 0.9668], ["O", 0.9644, 0.3069, 0.6329], ["Mg", 0.8187, 0.4877, 0.9465], ["O", 0.9427, 0.284, 0.7567], ["O", 0.1461, 0.9308, 0.7077], ["Ca", 0.7649, 0.1283, 0.8744], ["O", 0.6764, 0.2652, 0.684], ["Mg", 0.3457, 0.845, 0.6019], ["O", 0.3434, 0.182, 0.9663], ["Mg", 0.6671, 0.0155, 0.6112], ["O", 0.305, 0.7856, 0.6894], ["Mg", 0.7127, 0.7098, 0.7715], ["Mg", 0.6771, 0.6722, 0.9458], ["O", 0.3274, 0.6708, 0.5848], ["Mg", 0.8234, 0.2611, 0.8143], ["Ca", 0.354, 0.7514, 0.8927], ["Ca", 0.9962, 0.3404, 0.9354], ["O", 0.4739, 0.3707, 0.6922], ["O", 0.8529, 0.0972, 0.9151], ["Ca", 0.9555, 0.49, 0.7663], ["O", 0.4909, 0.9938, 0.9666], ["O", 0.593, 0.0169, 0.7359], ["O", 0.1684, 0.3283, 0.9641], ["Ca", 0.1687, 0.0092, 0.6173], ["Mg", 0.5221, 0.2661, 0.6614], ["O", 0.9059, 0.3123, 0.849], ["Mg", 0.2985, 0.1415, 0.7014], ["Mg", 0.8193, 0.8391, 0.6059], ["O", 0.8218, 0.3605, 0.9123], ["O", 0.1715, 0.3317, 0.5857], ["Mg", 0.6137, 0.3398, 0.7131], ["O", 0.495, 0.2245, 0.9131], ["O", 0.1269, 0.688, 0.7438], ["Ca", 0.0257, 0.8312, 0.9375], ["Ca", 0.5994, 0.3481, 0.7694], ["O", 0.9865, 0.4972, 0.9655], ["Mg", 0.6428, 0.9903, 0.7723], ["Ca", 0.5571, 0.0225, 0.669], ["Ca", 0.7046, 0.6654, 0.8865], ["O", 0.1685, 0.5161, 0.9052], ["O", 0.0006, 0.5053, 0.5848], ["Ca", 0.6424, 0.1377, 0.9347], ["O", 0.5026, 0.5025, 0.9654], ["O", 0.1696, 0.8308, 0.5853], ["Ca", 0.7624, 0.8902, 0.8244], ["O", 0.4344, 0.2115, 0.7354], ["O", 0.8237, 0.8335, 0.9203], ["Mg", 0.8455, 0.3442, 0.6586], ["O", 0.0945, 0.7952, 0.639], ["Mg", 0.9831, 0.9812, 0.7121], ["O", 0.7088, 0.6789, 0.6331], ["O", 0.5726, 0.7797, 0.6792], ["Mg", 0.7711, 0.5379, 0.8262], ["O", 0.8209, 0.9857, 0.6308], ["O", 0.3417, 0.1678, 0.5861], ["O", 0.0028, 0.9994, 0.9674], ["Mg", 0.5234, 0.197, 0.6057], ["Ca", 0.6691, 0.8564, 0.7209], ["Mg", 0.953, 0.006, 0.8978], ["Ca", 0.1722, 0.5731, 0.7112], ["Mg", 0.3154, 0.0528, 0.9089], ["O", 0.7568, 0.6916, 0.8092], ["Ca", 0.3398, 0.5299, 0.9358], ["Mg", 0.6777, 0.5059, 0.6095], ["O", 0.2772, 0.4752, 0.7387], ["Mg", 0.8368, 0.9959, 0.9503], ["Mg", 0.5141, 0.3407, 0.9461], ["Mg", 0.9863, 0.1586, 0.6112], ["Mg", 0.3953, 0.3821, 0.7291], ["Ca", 0.531, 0.5549, 0.6654], ["O", 0.7812, 0.4066, 0.8002], ["O", 0.8394, 0.6756, 0.5854], ["O", 0.8537, 0.8464, 0.7448], ["O", 0.9909, 0.3952, 0.6892], ["Ca", 0.3268, 0.9123, 0.7316], ["O", 0.1403, 0.0664, 0.9142], ["O", 0.6679, 0.8483, 0.5842], ["O", 0.8292, 0.1612, 0.9665], ["Ca", 0.1575, 0.4848, 0.6151], ["O", 0.4998, 0.4986, 0.5855], ["O", 0.2434, 0.8508, 0.9153], ["Mg", 0.6705, 0.8859, 0.9052]]}, "structure_after_r2scan": {"lattice_angstrom": [[9.228, 5.328, 0.0], [-9.228, 5.328, 0.0], [0.0, 0.0, 49.652]], "sites_fractional": [["Si", 0.0006, 0.4997, 0.5517], ["Si", 0.1668, 0.8322, 0.5516], ["Si", 0.9993, 0.9992, 0.5525], ["Si", 0.1672, 0.332, 0.5528], ["Si", 0.3314, 0.6651, 0.5517], ["Si", 0.3341, 0.1661, 0.5526], ["Si", 0.4998, 0.499, 0.5527], ["Si", 0.6657, 0.8357, 0.5514], ["Si", 0.5014, 0.0033, 0.5513], ["Si", 0.6694, 0.3365, 0.5511], ["Si", 0.8342, 0.6679, 0.5519], ["Si", 0.833, 0.1658, 0.552], ["C", 0.1663, 0.6661, 0.539], ["C", 0.333, 0.0, 0.5395], ["C", 0.1671, 0.1657, 0.5401], ["C", 0.3335, 0.4993, 0.5399], ["C", 0.4985, 0.834, 0.5393], ["C", 0.5, 0.3332, 0.5396], ["C", 0.6665, 0.6672, 0.5399], ["C", 0.8341, 0.0004, 0.5392], ["C", 0.668, 0.1684, 0.5391], ["C", 0.8352, 0.5024, 0.5391], ["C", 0.0007, 0.8338, 0.5396], ["C", 0.0007, 0.3327, 0.5398], ["Si", 0.1664, 0.6664, 0.5011], ["Si", 0.3331, 0.0, 0.5013], ["Si", 0.1667, 0.1664, 0.5016], ["Si", 0.3333, 0.4997, 0.5015], ["Si", 0.4995, 0.8334, 0.5012], ["Si", 0.4996, 0.3332, 0.5014], ["Si", 0.6665, 0.6665, 0.5015], ["Si", 0.8337, 0.0002, 0.5013], ["Si", 0.6669, 0.1668, 0.5011], ["Si", 0.8337, 0.5006, 0.5011], ["Si", 0.0001, 0.8334, 0.5013], ["Si", 0.0002, 0.3331, 0.5015], ["C", 0.1667, 0.5, 0.4886], ["C", 0.3333, 0.8333, 0.4886], ["C", 0.1667, 1.0, 0.4886], ["C", 0.3333, 0.3333, 0.4886], ["C", 0.5, 0.6667, 0.4886], ["C", 0.5, 0.1667, 0.4886], ["C", 0.6667, 0.5, 0.4886], ["C", 0.8333, 0.8333, 0.4886], ["C", 0.6667, 1.0, 0.4886], ["C", 0.8333, 0.3333, 0.4886], ["C", 0.0, 0.6667, 0.4886], ["C", 0.0, 0.1667, 0.4886], ["Si", 0.1667, 0.5, 0.4505], ["Si", 0.3333, 0.8333, 0.4505], ["Si", 0.1667, 1.0, 0.4505], ["Si", 0.3333, 0.3333, 0.4505], ["Si", 0.5, 0.6667, 0.4505], ["Si", 0.5, 0.1667, 0.4505], ["Si", 0.6667, 0.5, 0.4505], ["Si", 0.8333, 0.8333, 0.4505], ["Si", 0.6667, 1.0, 0.4505], ["Si", 0.8333, 0.3333, 0.4505], ["Si", 0.0, 0.6667, 0.4505], ["Si", 0.0, 0.1667, 0.4505], ["C", 0.1667, 0.6667, 0.4378], ["C", 0.3333, 0.0, 0.4378], ["C", 0.1667, 0.1667, 0.4378], ["C", 0.3333, 0.5, 0.4378], ["C", 0.5, 0.8333, 0.4378], ["C", 0.5, 0.3333, 0.4378], ["C", 0.6667, 0.6667, 0.4378], ["C", 0.8333, 0.0, 0.4378], ["C", 0.6667, 0.1667, 0.4378], ["C", 0.8333, 0.5, 0.4378], ["C", 0.0, 0.8333, 0.4378], ["C", 0.0, 0.3333, 0.4378], ["Si", 0.1667, 0.6667, 0.3998], ["Si", 0.3333, 0.0, 0.3998], ["Si", 0.1667, 0.1667, 0.3998], ["Si", 0.3333, 0.5, 0.3998], ["Si", 0.5, 0.8333, 0.3998], ["Si", 0.5, 0.3333, 0.3998], ["Si", 0.6667, 0.6667, 0.3998], ["Si", 0.8333, 0.0, 0.3998], ["Si", 0.6667, 0.1667, 0.3998], ["Si", 0.8333, 0.5, 0.3998], ["Si", 0.0, 0.8333, 0.3998], ["Si", 0.0, 0.3333, 0.3998], ["C", 1.0, 0.5, 0.3872], ["C", 0.1667, 0.8333, 0.3872], ["C", 0.0, 0.0, 0.3872], ["C", 0.1667, 0.3333, 0.3872], ["C", 0.3333, 0.6667, 0.3872], ["C", 0.3333, 0.1667, 0.3872], ["C", 0.5, 0.5, 0.3872], ["C", 0.6667, 0.8333, 0.3872], ["C", 0.5, 1.0, 0.3872], ["C", 0.6667, 0.3333, 0.3872], ["C", 0.8333, 0.6667, 0.3872], ["C", 0.8333, 0.1667, 0.3872], ["Si", 1.0, 0.5, 0.3491], ["Si", 0.1667, 0.8333, 0.3491], ["Si", 0.0, 0.0, 0.3491], ["Si", 0.1667, 0.3333, 0.3491], ["Si", 0.3333, 0.6667, 0.3491], ["Si", 0.3333, 0.1667, 0.3491], ["Si", 0.5, 0.5, 0.3491], ["Si", 0.6667, 0.8333, 0.3491], ["Si", 0.5, 1.0, 0.3491], ["Si", 0.6667, 0.3333, 0.3491], ["Si", 0.8333, 0.6667, 0.3491], ["Si", 0.8333, 0.1667, 0.3491], ["C", 0.1667, 0.6667, 0.3364], ["C", 0.3333, 0.0, 0.3364], ["C", 0.1667, 0.1667, 0.3364], ["C", 0.3333, 0.5, 0.3364], ["C", 0.5, 0.8333, 0.3364], ["C", 0.5, 0.3333, 0.3364], ["C", 0.6667, 0.6667, 0.3364], ["C", 0.8333, 0.0, 0.3364], ["C", 0.6667, 0.1667, 0.3364], ["C", 0.8333, 0.5, 0.3364], ["C", 0.0, 0.8333, 0.3364], ["C", 0.0, 0.3333, 0.3364], ["H", 0.1667, 0.6667, 0.3148], ["H", 0.3333, 0.0, 0.3148], ["H", 0.1667, 0.1667, 0.3148], ["H", 0.3333, 0.5, 0.3148], ["H", 0.5, 0.8333, 0.3148], ["H", 0.5, 0.3333, 0.3148], ["H", 0.6667, 0.6667, 0.3148], ["H", 0.8333, 0.0, 0.3148], ["H", 0.6667, 0.1667, 0.3148], ["H", 0.8333, 0.5, 0.3148], ["H", 0.0, 0.8333, 0.3148], ["H", 0.0, 0.3333, 0.3148], ["Si", 0.9986, 0.5005, 0.9987], ["Si", 0.1651, 0.834, 0.0018], ["Si", 0.9995, 0.9976, 0.0012], ["Si", 0.166, 0.3326, 0.9985], ["Si", 0.3316, 0.6672, 0.9994], ["Si", 0.3359, 0.1669, 0.9997], ["Si", 0.4994, 0.4997, 0.9994], ["Si", 0.6639, 0.8312, 0.9997], ["Si", 0.4981, 0.9983, 0.9997], ["Si", 0.666, 0.3308, 0.0003], ["Si", 0.8341, 0.6654, 0.0003], ["Si", 0.8317, 0.1663, 0.9999], ["C", 0.165, 0.6653, 0.0127], ["C", 0.334, 0.0013, 0.0131], ["C", 0.1674, 0.1669, 0.012], ["C", 0.3322, 0.4992, 0.0115], ["C", 0.499, 0.8322, 0.0125], ["C", 0.5004, 0.334, 0.0124], ["C", 0.6659, 0.6654, 0.0122], ["C", 0.8322, 0.999, 0.0125], ["C", 0.6654, 0.1649, 0.0126], ["C", 0.8325, 0.4985, 0.0126], ["C", 0.9977, 0.832, 0.0136], ["C", 0.0006, 0.3336, 0.0116], ["Si", 0.1662, 0.6659, 0.0505], ["Si", 0.3339, 0.0006, 0.0508], ["Si", 0.167, 0.167, 0.0504], ["Si", 0.3329, 0.4997, 0.0501], ["Si", 0.4997, 0.8331, 0.0504], ["Si", 0.5001, 0.3335, 0.0505], ["Si", 0.6663, 0.6662, 0.0504], ["Si", 0.8328, 0.9997, 0.0506], ["Si", 0.6663, 0.1661, 0.0506], ["Si", 0.8333, 0.4997, 0.0505], ["Si", 0.9992, 0.8328, 0.0511], ["Si", 0.0004, 0.3336, 0.0501], ["C", 0.1667, 0.5, 0.0633], ["C", 0.3333, 0.8333, 0.0633], ["C", 0.1667, 1.0, 0.0633], ["C", 0.3333, 0.3333, 0.0633], ["C", 0.5, 0.6667, 0.0633], ["C", 0.5, 0.1667, 0.0633], ["C", 0.6667, 0.5, 0.0633], ["C", 0.8333, 0.8333, 0.0633], ["C", 0.6667, 1.0, 0.0633], ["C", 0.8333, 0.3333, 0.0633], ["C", 0.0, 0.6667, 0.0633], ["C", 0.0, 0.1667, 0.0633], ["Si", 0.1667, 0.5, 0.1014], ["Si", 0.3333, 0.8333, 0.1014], ["Si", 0.1667, 1.0, 0.1014], ["Si", 0.3333, 0.3333, 0.1014], ["Si", 0.5, 0.6667, 0.1014], ["Si", 0.5, 0.1667, 0.1014], ["Si", 0.6667, 0.5, 0.1014], ["Si", 0.8333, 0.8333, 0.1014], ["Si", 0.6667, 1.0, 0.1014], ["Si", 0.8333, 0.3333, 0.1014], ["Si", 0.0, 0.6667, 0.1014], ["Si", 0.0, 0.1667, 0.1014], ["C", 0.1667, 0.6667, 0.1141], ["C", 0.3333, 0.0, 0.1141], ["C", 0.1667, 0.1667, 0.1141], ["C", 0.3333, 0.5, 0.1141], ["C", 0.5, 0.8333, 0.1141], ["C", 0.5, 0.3333, 0.1141], ["C", 0.6667, 0.6667, 0.1141], ["C", 0.8333, 0.0, 0.1141], ["C", 0.6667, 0.1667, 0.1141], ["C", 0.8333, 0.5, 0.1141], ["C", 0.0, 0.8333, 0.1141], ["C", 0.0, 0.3333, 0.1141], ["Si", 0.1667, 0.6667, 0.1521], ["Si", 0.3333, 0.0, 0.1521], ["Si", 0.1667, 0.1667, 0.1521], ["Si", 0.3333, 0.5, 0.1521], ["Si", 0.5, 0.8333, 0.1521], ["Si", 0.5, 0.3333, 0.1521], ["Si", 0.6667, 0.6667, 0.1521], ["Si", 0.8333, 0.0, 0.1521], ["Si", 0.6667, 0.1667, 0.1521], ["Si", 0.8333, 0.5, 0.1521], ["Si", 0.0, 0.8333, 0.1521], ["Si", 0.0, 0.3333, 0.1521], ["C", 1.0, 0.5, 0.1647], ["C", 0.1667, 0.8333, 0.1647], ["C", 0.0, 0.0, 0.1647], ["C", 0.1667, 0.3333, 0.1647], ["C", 0.3333, 0.6667, 0.1647], ["C", 0.3333, 0.1667, 0.1647], ["C", 0.5, 0.5, 0.1647], ["C", 0.6667, 0.8333, 0.1647], ["C", 0.5, 1.0, 0.1647], ["C", 0.6667, 0.3333, 0.1647], ["C", 0.8333, 0.6667, 0.1647], ["C", 0.8333, 0.1667, 0.1647], ["Si", 1.0, 0.5, 0.2028], ["Si", 0.1667, 0.8333, 0.2028], ["Si", 0.0, 0.0, 0.2028], ["Si", 0.1667, 0.3333, 0.2028], ["Si", 0.3333, 0.6667, 0.2028], ["Si", 0.3333, 0.1667, 0.2028], ["Si", 0.5, 0.5, 0.2028], ["Si", 0.6667, 0.8333, 0.2028], ["Si", 0.5, 1.0, 0.2028], ["Si", 0.6667, 0.3333, 0.2028], ["Si", 0.8333, 0.6667, 0.2028], ["Si", 0.8333, 0.1667, 0.2028], ["C", 0.1667, 0.6667, 0.2155], ["C", 0.3333, 0.0, 0.2155], ["C", 0.1667, 0.1667, 0.2155], ["C", 0.3333, 0.5, 0.2155], ["C", 0.5, 0.8333, 0.2155], ["C", 0.5, 0.3333, 0.2155], ["C", 0.6667, 0.6667, 0.2155], ["C", 0.8333, 0.0, 0.2155], ["C", 0.6667, 0.1667, 0.2155], ["C", 0.8333, 0.5, 0.2155], ["C", 0.0, 0.8333, 0.2155], ["C", 0.0, 0.3333, 0.2155], ["H", 0.1667, 0.6667, 0.2371], ["H", 0.3333, 0.0, 0.2371], ["H", 0.1667, 0.1667, 0.2371], ["H", 0.3333, 0.5, 0.2371], ["H", 0.5, 0.8333, 0.2371], ["H", 0.5, 0.3333, 0.2371], ["H", 0.6667, 0.6667, 0.2371], ["H", 0.8333, 0.0, 0.2371], ["H", 0.6667, 0.1667, 0.2371], ["H", 0.8333, 0.5, 0.2371], ["H", 0.0, 0.8333, 0.2371], ["H", 0.0, 0.3333, 0.2371], ["Ca", 0.8842, 0.6595, 0.6589], ["Ca", 0.9382, 0.6989, 0.7272], ["O", 0.1532, 0.1829, 0.7116], ["O", 0.5067, 0.3464, 0.6301], ["O", 0.8372, 0.6631, 0.9671], ["O", 0.4632, 0.8506, 0.6321], ["O", 0.5589, 0.5159, 0.7579], ["O", 0.8458, 0.0315, 0.6935], ["Mg", 0.6655, 0.3775, 0.8967], ["O", 0.7803, 0.4342, 0.7377], ["Ca", 0.9799, 0.4816, 0.88], ["Mg", 0.315, 0.8329, 0.9512], ["O", 0.7094, 0.0559, 0.8071], ["Mg", 0.1689, 0.1543, 0.9506], ["O", 0.5566, 0.9742, 0.8977], ["O", 0.844, 0.7707, 0.6908], ["Mg", 0.3847, 0.7083, 0.6617], ["O", 0.3284, 0.6725, 0.9665], ["O", 0.6774, 0.344, 0.5841], ["O", 0.8285, 0.1631, 0.5851], ["Mg", 0.7692, 0.8666, 0.6642], ["Ca", 0.0552, 0.2228, 0.6692], ["O", 0.5768, 0.7746, 0.7772], ["O", 0.7896, 0.916, 0.8693], ["Mg", 0.1127, 0.2708, 0.7412], ["O", 0.3389, 0.5296, 0.6424], ["O", 0.3797, 0.0625, 0.6717], ["Mg", 0.213, 0.8707, 0.6729], ["O", 0.1597, 0.1822, 0.6328], ["O", 0.6699, 0.8286, 0.9666], ["O", 0.8465, 0.4876, 0.631], ["Ca", 0.5057, 0.6746, 0.6114], ["O", 0.6486, 0.1696, 0.6315], ["O", 0.7631, 0.5094, 0.8655], ["Mg", 0.431, 0.5903, 0.7655], ["O", 0.6786, 0.5168, 0.9231], ["Mg", 0.3304, 0.322, 0.6104], ["Ca", 0.8141, 0.2041, 0.7176], ["O", 0.517, 0.6789, 0.9076], ["O", 0.9922, 0.9928, 0.5858], ["Mg", 0.8294, 0.326, 0.6067], ["Mg", 0.9953, 0.6581, 0.6055], ["O", 0.5017, 0.0107, 0.5847], ["O", 0.1646, 0.8398, 0.9696], ["O", 0.6634, 0.3263, 0.9671], ["O", 0.9646, 0.3007, 0.6326], ["Mg", 0.8186, 0.4867, 0.9473], ["O", 0.9503, 0.2691, 0.7556], ["O", 0.1461, 0.9164, 0.7076], ["Ca", 0.7669, 0.1304, 0.877], ["O", 0.6851, 0.2517, 0.6845], ["Mg", 0.3439, 0.8396, 0.602], ["O", 0.3426, 0.1797, 0.9664], ["Mg", 0.6652, 0.0109, 0.6103], ["O", 0.2923, 0.7586, 0.6894], ["Mg", 0.7234, 0.7089, 0.7733], ["Mg", 0.6776, 0.6699, 0.9466], ["O", 0.3266, 0.6666, 0.5849], ["Mg", 0.8151, 0.2544, 0.8167], ["Ca", 0.3532, 0.7487, 0.8939], ["Ca", 0.9956, 0.3382, 0.9367], ["O", 0.4841, 0.3631, 0.6928], ["O", 0.855, 0.0954, 0.916], ["Ca", 0.9576, 0.4711, 0.7665], ["O", 0.4889, 0.9917, 0.9669], ["O", 0.5914, 0.9895, 0.735], ["O", 0.1679, 0.3269, 0.9645], ["Ca", 0.1634, 0.0002, 0.6151], ["Mg", 0.5336, 0.2499, 0.6602], ["O", 0.9073, 0.3097, 0.8502], ["Mg", 0.3035, 0.1321, 0.7024], ["Mg", 0.8176, 0.8357, 0.6053], ["O", 0.821, 0.3554, 0.9127], ["O", 0.1689, 0.3263, 0.5859], ["Mg", 0.6188, 0.324, 0.7131], ["O", 0.4938, 0.2228, 0.9135], ["O", 0.1276, 0.6716, 0.7445], ["Ca", 0.0238, 0.8294, 0.9384], ["Ca", 0.6072, 0.3439, 0.7699], ["O", 0.9862, 0.4958, 0.9658], ["Mg", 0.6434, 0.9773, 0.772], ["Ca", 0.5689, 0.0096, 0.669], ["Ca", 0.7034, 0.6621, 0.8873], ["O", 0.1695, 0.5169, 0.9059], ["O", 0.9982, 0.5, 0.5849], ["Ca", 0.6416, 0.1366, 0.9362], ["O", 0.5027, 0.5013, 0.9657], ["O", 0.1681, 0.8263, 0.5852], ["Ca", 0.7381, 0.8779, 0.8251], ["O", 0.4398, 0.2074, 0.7367], ["O", 0.8229, 0.8302, 0.9205], ["Mg", 0.8524, 0.3386, 0.6592], ["O", 0.0975, 0.7911, 0.6389], ["Mg", 0.9845, 0.9676, 0.7111], ["O", 0.7122, 0.6775, 0.6337], ["O", 0.5674, 0.7607, 0.6786], ["Mg", 0.778, 0.5382, 0.8271], ["O", 0.817, 0.9799, 0.6308], ["O", 0.3404, 0.1652, 0.5861], ["O", 0.0023, 0.9973, 0.9677], ["Mg", 0.5213, 0.1921, 0.605], ["Ca", 0.675, 0.8349, 0.7191], ["Mg", 0.9512, 0.0027, 0.898], ["Ca", 0.1712, 0.5516, 0.7124], ["Mg", 0.3137, 0.0515, 0.91], ["O", 0.7657, 0.6938, 0.811], ["Ca", 0.3396, 0.528, 0.937], ["Mg", 0.6764, 0.501, 0.6092], ["O", 0.2856, 0.4611, 0.7409], ["Mg", 0.8368, 0.9943, 0.9511], ["Mg", 0.5131, 0.3388, 0.9467], ["Mg", 0.9852, 0.1534, 0.6104], ["Mg", 0.4139, 0.3829, 0.7294], ["Ca", 0.5256, 0.5327, 0.6637], ["O", 0.7866, 0.4054, 0.8009], ["O", 0.8376, 0.672, 0.5856], ["O", 0.8586, 0.8387, 0.7454], ["O", 0.9943, 0.3792, 0.6895], ["Ca", 0.3254, 0.8899, 0.7299], ["O", 0.1392, 0.0657, 0.9145], ["O", 0.665, 0.8441, 0.5844], ["O", 0.8279, 0.1596, 0.9669], ["Ca", 0.1556, 0.4804, 0.6145], ["O", 0.5003, 0.4952, 0.5859], ["O", 0.2404, 0.8479, 0.9154], ["Mg", 0.6685, 0.8815, 0.906]]}, "definitions": "The barrier for holes is the channel's valence edge less the insulator's, and that for electrons is the insulator's conduction edge less the channel's. By our own rule, the glass's valence edge passes over one filled level for every 20 anions, which in oxides usually puts it 0.2 to 0.7 eV under the highest, and with nitrogen can put it further. Its conduction edge passes over up to as many empty levels that are spread over fewer than ten atoms.", "run_times": ["r²SCAN and HSE06 on the channel's crystal (8 atoms): 8 s on 16 vCPUs (Intel Xeon).", "melt, quench and vibrations of the glass with PET-MAD, 6 runs (120 atoms): 1,305 to 1,945 s each on 4 vCPUs (AMD EPYC, Intel Xeon).", "r²SCAN relaxation of the glass in the DFT code, 6 runs (120 atoms): 197 to 710 s each on 16 vCPUs (Intel Xeon).", "levels of the glass in the DFT code, once with HSE06 and twice with dielectric-dependent PBE0, 6 runs (120 atoms): 541 to 1,906 s each on 16 vCPUs (Intel Xeon).", "melt and quench of the insulator on the channel with PET-MAD, 10 runs (294 atoms): 985 to 1,802 s each on 16 vCPUs (AMD EPYC, Intel Xeon).", "r²SCAN relaxation of the stack in the DFT code, 10 runs (390 atoms): 245 to 599 s each on 16 vCPUs (Intel Xeon)."]}